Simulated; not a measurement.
{"film": "amorphous In–Ga oxide (In:Ga = 2:1)", "defect": "an oxygen vacancy", "method": "Plane-wave PAW DFT in VASP 6.6.1, with the potentials In_d, Ga_d_GW, Zn, O and H, at 450 eV, in a periodic amorphous cell of about 72 metal atoms, made self-consistent at the one k-point (¼, ¼, ¼). Each run begins with a rough one in PBEsol, which in a charged cell gives a BRMIX warning, as it starts from neutral atoms. Every run is a single point at a structure that r²SCAN relaxed in our DFT code, in a cell that a learned potential had quenched. A defect's structure is a minimum from a search about one site. It needn't be the lowest there, nor its charge the stable one. The cell has one defect for about 100 O, and a uniform background cancels any charge. Its O are matched to the perfect film's by the least movement, which also names any vacant site, and a distance from the defect is from the nearest of that site and its H. r²SCAN and LAK are meta-GGAs, and HSE06 is a screened hybrid. A shift is a core electron's binding energy, as XPS sees it, less its element's mean in the perfect cell. An initial-state shift has no hole, and is that of the depth of r²SCAN's 1s level, for the metals too. A shift with the hole comes from the cost in total energy of taking an electron from one atom's O 1s, In 3d, Ga 2p or Zn 2p shell and out of the cell, while the valence electrons relax, without spin, and the atoms and the other core electrons are held. That cost less the 1s level's depth is set against its mean over eight O, or two atoms of that metal, drawn at random from the perfect cell, and the difference is added to the initial-state shift. A defect's cell is aligned with the perfect one on the levels of the half of the atoms that lie furthest from the defect. The atoms described are any hydroxyl's O, the nearest metal to any H on metal and, where electrons are trapped, the nearby metal or pair of metals whose spheres gain most s electrons in r²SCAN. Beside an H, those must also match the metals that hold the electrons in our DFT code. If that leaves no O or no metal, the most changed one is added, which is that within 4 Å whose 1s level the defect moves most, up or down. In, Ga and Zn count as bonded to O within 2.65, 2.35 and 2.5 Å, and to H within 2.45, 2.2 and 2.25, and H to O within 1.3.", "film's_making": "The film is modelled by 8 cubic, periodic and stoichiometric cells of 180 atoms, with no surface and no hydrogen of their own. A learned potential cooled each from a melt, at 10 K/ps from 1,900 to 700 K, at no pressure. r²SCAN relaxed the cells to zero pressure, though a cube keeps a shear stress of about 1 GPa, and aged them: it put a vacancy (neutral, and +2) or a proton at each O, or a hydride beside each metal atom, relaxed, undid that and relaxed again, and kept any form that was over 0.04 eV lower with no O–O or metal–metal bond. A wider search can still find lower ones. A sputtered or ALD film isn't made so, and its structure may differ.", "known_errors": "An initial-state shift can have the wrong sign beside a defect: in our first 450 or so defects, r²SCAN's hole added 0.4 to 1.0 eV at a hydroxyl, and took 0.3 to 1.0 eV from a metal with trapped electrons, 0.2 ± 0.1 from a hydride's metal and 0.1 ± 0.2 from an O beside a vacancy. Beside a charged defect that was alone, with no free carriers, the shifts would be roughly 0.2 eV higher for each positive charge and lower for each negative one, which can be 100% of them, and that isn't added. The few drawn atoms leave the zero of the shifts with a hole unsure by about 0.04 eV, or 8% of a shift of 0.5 eV. In five defects' cells, a cutoff of 600 eV or four k-points moved r²SCAN's shifts by at most 0.01 eV, or 2% of their mean size. Between gases, such shifts were within about 5% of those of PySCF with all electrons, though each metal had only two or three gases. No larger cell was tried, and no second code has repeated a film.", "lab_check": "Against hydroxyls' measured O 1s shifts in eight crystalline hydroxides and oxyhydroxides, r²SCAN's were 14% (0.16 eV) off on average, mostly too small, which passes our bar of 25%. LAK's and HSE06's were 12% off. In amorphous InGaZnO₄, ZnGa₂O₄ and ZnAl₂O₄, seven separations of O 1s from a metal's line, less the same in that metal's own oxide, were 92% (0.23 eV) off in r²SCAN, which misses that bar, though the sources themselves scatter by 0.1 to 0.3 eV. The shifts of metal–metal bonds in GaSe and InSe had the right sign and were 33% too small, but are too few for a test. No shift at a vacancy or a hydride was checked.", "series": "XPS shifts: oxygen vacancies in amorphous In–Ga oxide (In:Ga = 2:1)", "cell": {"name": "cell 3, site 81", "atoms_with_no_defect": "In48 Ga24 O108", "side_Å": 13.19, "film's_density_g/cm³": 6.44}, "charge": "+2", "metals_about_the_vacant_site_in_the_perfect_film": "Ga3", "atoms_within_4_Å_of_the_defect_or_described_below,_by_their_numbers_in_this_cell,_xyz_in_Å": "the vacant site: 0.00 0.00 0.00; O 73: -1.52 -0.65 0.97; Ga 58: -0.07 -0.48 2.10; O 86: 1.73 -0.43 1.78; Ga 71: -2.34 -0.71 -0.63; Ga 64: 1.84 0.91 -1.62; O 94: -1.99 0.92 -1.46; O 175: 0.40 2.11 -1.76; O 143: 0.05 -0.68 -2.72; Ga 70: 0.12 -2.21 -1.73; O 72: 2.38 -0.91 -1.46; Ga 65: -1.10 2.74 -0.90; O 137: 0.82 -2.98 -0.22; O 177: -1.16 2.75 0.96; O 154: -1.68 -2.37 -1.21; In 19: 2.58 -2.02 0.44; O 88: 2.93 1.73 -0.40; O 178: -0.41 0.91 3.31; O 95: -0.55 -2.02 2.93; In 26: -1.68 0.31 -3.50", "about_this_form": ["This form is a minimum in r²SCAN, but not in HSE06. Relaxing it in HSE06 in our DFT code led to another structure, with a move of 0.6 Å and a formation energy about 0.3 eV lower. All values here, HSE06's included, are at r²SCAN's structure.", "A wider search in r²SCAN has since found a lower form at this site and charge."], "atoms": [{"line": "O 1s of atom 73", "is": "the most changed O within 4 Å", "neighbours_(and_how_many_O_each_metal_has)": "Ga at 1.80 Å (4 O), Ga at 1.85 Å (4 O), In at 2.24 Å (6 O)", "from_the_defect_Å": 1.92, "in_the_perfect_film": "Ga at 1.80 Å (4 O), In at 2.07 Å (5 O), In at 2.32 Å (5 O)", "moved_from_there_Å": 1.88, "initial-state_shift_in_r²SCAN_eV": 0.18, "of_which_the_change_from_the_perfect_film_eV": 0.67, "shift_with_the_hole_eV": {"r²SCAN": 0.59, "LAK": 0.62, "HSE06": 0.59}}, {"line": "Ga 2p of atom 71", "is": "the most changed metal within 4 Å", "neighbours": "O at 1.80, 1.86, 1.88 and 1.89 Å; nearest metal In at 2.98 Å", "from_the_defect_Å": 2.52, "in_the_perfect_film": "O at 1.80, 1.85, 1.88 and 1.88 Å; nearest metal Ga at 2.84 Å", "moved_from_there_Å": 0.67, "initial-state_shift_in_r²SCAN_eV": 0.49, "of_which_the_change_from_the_perfect_film_eV": 0.46, "shift_with_the_hole_eV": {"r²SCAN": 0.53, "LAK": 0.51, "HSE06": 0.56}}], "other_atoms_within_4_Å": {"columns": "the atom (and its neighbours), its distance from the defect in Å, its initial-state shift in r²SCAN, and the change in that from the perfect film, in eV", "rows": ["Ga 58 (4 O) 2.15 0.21 -0.29", "O 86 (InGa2, was In2Ga2) 2.52 0.69 -0.16", "Ga 64 (4 O, was 6 O) 2.61 0.03 0.33", "O 94 (In2Ga2) 2.64 0.51 0.13", "O 175 (InGa2) 2.78 -0.05 0.53", "O 143 (In2Ga, was In2Ga2) 2.80 -0.04 -0.23", "Ga 70 (4 O, was 5 O) 2.81 0.58 0.22", "O 72 (In3Ga, was In3Ga2) 2.93 0.30 0.17", "Ga 65 (5 O) 3.08 0.08 0.09", "O 137 (In2Ga) 3.09 0.54 0.17", "O 177 (In2Ga) 3.13 -0.19 0.21", "O 154 (InGa2) 3.15 0.78 0.46", "In 19 (6 O) 3.30 0.08 -0.18", "O 88 (In2Ga) 3.43 -0.08 0.17", "O 178 (Ga3) 3.45 0.77 -0.13", "O 95 (In2Ga) 3.60 -0.38 -0.67", "In 26 (6 O) 3.90 0.28 0.30"]}, "initial-state_shifts_in_r²SCAN_of_the_cell's_107_O": {"mean_change_from_the_perfect_film_of_the_12_within_4_Å_eV": 0.11, "greatest_eV": {"here": 1.43, "at_the_same_sites_in_the_perfect_film": 1.18}, "number_over_+0.8_eV": {"here": 2, "at_the_same_sites_in_the_perfect_film": 4}}, "rough_addition_to_the_shifts_beside_the_defect_if_it_were_alone,_with_no_background_or_free_carriers,_as_a_point_charge_in_the_film's_calculated_static_permittivity_eV": 0.34, "mean_seconds_for_one_hole_on_16_vCPUs,_with_the_last_two_starting_from_r²SCAN's_orbitals": {"the start in PBEsol": 252, "r²SCAN": 369, "LAK": 605, "HSE06": 2479}, "run_times": ["r²SCAN ground state, with core levels and field gradients, in VASP, 2 runs (179 to 180 atoms): 765 to 1,109 s each on 16 vCPUs (AMD EPYC).", "single points with a core hole in r²SCAN, then LAK, then HSE06, in VASP, 2 runs (179 atoms): 3,515 to 3,898 s each on 16 vCPUs (AMD EPYC, Intel Xeon).", "LAK ground state, with core levels and field gradients, in VASP (179 atoms): 732 s on 16 vCPUs (Intel Xeon).", "HSE06 ground state, with core levels and field gradients, in VASP (179 atoms): 2,556 s on 16 vCPUs (Intel Xeon)."]}